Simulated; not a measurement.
{"formula": "SrIrTeO6", "space_group": "P312", "property": "Mössbauer parameters", "of": {"nucleus": "193Ir"}, "method": {"name": "r²SCAN", "program": "dft", "known_error": "These runs use the DFT code's usual PAW data, as the ground state did."}, "notes": ["The hyperfine field rests on the calculated magnetic order, leaves out its orbital and dipolar parts, which can be as large, and isn't given as a value. It has hardly been tested at this nucleus, and may be several times off.", "Spin–orbit coupling is left out, which can move the gradients at and beside Ir and Te. In our tests it moved some heavy elements' by next to nothing, and Bi's in Bi₂Se₃ by over half.", "The gradients are those of the magnetic state, whose order, uneven filling of the orbitals or slight distortion can give a site a gradient or an asymmetry that the structure's symmetry forbids.", "The gradient at Ir depends on how its open d shell is filled, which spin–orbit coupling, left out here, can change. In our tests on four salts of Fe with nearly degenerate d orbitals, the splittings were mostly 1.6 to 3 times too large.", "The remaining notes are on the crystal's structure and ground state.", "The magnetic orders were compared without spin–orbit coupling, which is strong on Ir, and can change which is lowest.", "r²SCAN can choose the wrong magnetic order, or give one to a crystal that really has none."], "caution": "The crystal's structure or ground state is in some doubt; see the notes after the results.", "values": {"sites": {"Ir": {"isomer_shift_mm_per_s": -0.97, "quadrupole_splitting_mm_per_s": -4.82, "Vzz_1e21_V_per_m2": -30.8, "asymmetry": 0.31, "Vzz_axis": "at 85° to its shortest bond (to O)", "contact_hyperfine_field_T": null}}}, "structure": {"cell": {"a": 5.256, "c": 5.368}, "sites": [["Sr", "1a", 0, 0, 0], ["Ir", "1d", "1/3", "2/3", 0.5], ["Te", "1f", "2/3", "1/3", 0.5], ["O", "6l", 0.3753, 0.0071, 0.7008]], "relaxed_in": "r²SCAN", "starting_structure": "a calculated one, made by putting other elements into a structure from the Materials Project or the Crystallography Open Database and relaxing it with the learned potential PET-OMat"}, "ground_state": {"method": "r²SCAN", "program": "dft", "energy_above_hull_meV_per_atom": 28, "magnetic_order": "antiferromagnetic", "kind_of_order_is_decided_in_this_method": false}, "notes_on_the_results": {"notes": ["The parameters are for atoms at rest. Velocities are for the γ ray of 73 keV. The splitting has the sign of eQVzz, for the ground level's tabulated quadrupole moment Q of +751 mb (Stone, IAEA, INDC(NDS)-0833, 2021).", "At Ir the calculation gives a contact hyperfine field of size 40.0 T.", "By Löwdin's projections in the DFT code, Ir's d orbitals hold 6.98 electrons, and dxy + dx²−y² − (dxz + dyz)/2 − dz² is −0.55, with z along the axis of Vzz. These counts move charge from anions to cations, so they compare only between sites with like neighbours, and to about 0.03 electron. A positive imbalance makes Vzz more positive, but uneven p orbitals, which aren't counted, often outweigh it.", "The isomer shift is against Ir metal, from the density at the nucleus by a straight line that is fitted to the measured shifts of 7 sites. So few sites make the known error itself unsure, and five of them are complex ions, which we calculated in salts of our own choice.", "The remaining notes are on the crystal's structure and ground state.", "The magnetic order is undecided, since the lowest states are too close to rank with confidence.", "A distortion to a lower symmetry strains the crystal by up to 1.5% and shifts atoms by up to 0.05 Å, which is averaged out in the structure that is given.", "Without a U, the gap in r²SCAN of a compound with moments on an open d shell can be several times too narrow.", "We don't give the band gap with spin–orbit coupling, which is in doubt."]}, "run_times": {"this_property": ["r²SCAN single point with electric field gradients (18 atoms, 147 k-points, spin-polarised): 2.5 min on 4 vCPUs (Intel Xeon).", "r²SCAN single point (18 atoms, 147 k-points, spin-polarised): 22 s on 16 vCPUs (AMD EPYC).", "Together these used 16 vCPU-minutes."]}}